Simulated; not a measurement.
{"formula": "Ti4MoSe4", "space_group": "I4/m", "property": "plasma frequency and Fermi velocity", "method": {"name": "r²SCAN", "program": "The DFT code and BoltzTraP2 26.3.1", "known_error": "In our tests on 28 metals, its plasma frequencies missed the measured ones by 13% in the median and were mostly too high, most of all in the magnets Fe and FeSn, at 1.7 and 2.6 times the measured."}, "notes": ["BoltzTraP2 interpolated the bands from 180 irreducible k-points. The sums over the Fermi surface are at 300 K, without spin–orbit coupling. The plasma frequency is Drude's, unscreened. All electrons are taken to have one mean free path λ, which isn't calculated. Correlations that make electrons heavier are left out."], "structure": {"cell": {"a": 9.635, "c": 3.483}, "sites": [["Ti", "8h", 0.3098, 0.379, 0], ["Mo", "2a", 0, 0, 0], ["Se", "8h", 0.0604, 0.2752, 0]], "relaxed_in": "r²SCAN", "starting_structure": "a calculated one, made by putting other elements into a structure from the Materials Project or the Crystallography Open Database and relaxing it with the learned potential PET-OMat"}, "values": {"plasma_frequency_eV": 2.39, "rms_fermi_velocity_1e5_m_per_s": 2.99, "resistivity_times_mean_free_path_1e-16_ohm_m2": 26.9, "lowest_plasma_frequency_eV": 2.31, "highest_plasma_frequency_eV": 2.55, "resistivity_times_mean_free_path_along_best_axis_1e-16_ohm_m2": 22.7, "resistivity_times_mean_free_path_along_worst_axis_1e-16_ohm_m2": 29.6}, "ground_state": {"method": "r²SCAN", "program": "dft", "energy_above_hull_meV_per_atom": 20, "magnetic_order": "none"}, "notes_on_the_results": {"notes": ["The plasma frequency is 2.31 eV in the ab plane and 2.55 along c, with a root mean square of 2.39. On their own k-mesh, these sums have 0.44 states per eV and atom at the Fermi level.", "The resistivity times λ is 29.6 × 10⁻¹⁶ Ω m² in the ab plane and 22.7 along c, with a harmonic mean of 26.9."]}, "run_times": {"this_property": ["r²SCAN single point with band energies, 3 runs (9 atoms, 324 k-points): from 12 s (bands at 96 k-points) to 15 s (bands at 320 k-points) on 16 vCPUs (AMD EPYC), summing to 39 s.", "BoltzTraP2, band interpolation and Boltzmann transport, 2 runs (9 atoms, 4 bands): 3 s (180 irreducible k-points) and 4 s (96 irreducible k-points) on 4 vCPUs (AMD EPYC).", "Together these used 11 vCPU-minutes."]}}